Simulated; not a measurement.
{"material": "amorphous Si₉₂B₈ oxide", "nominal_atomic_percent": {"B": 2.7, "O": 66.22, "Si": 31.08}, "how_its_cells_were_made": "The learned potential PET-MAD-S 1.6 cooled 6 melts of about 100 atoms (starting temperature 4400 to 4500 K) at 120 K/ps, with its pressure corrected to DFT's, to 45% of their starting temperature, and then to 300 K in a few ps. VASP, in r²SCAN+rVV10 without spin, then relaxed each glass's atoms and volume at 0 K. Springs kept the hot anions from pairing. So fast a quench leaves more disorder than a real glass has, and the composition may really crystallise or unmix.", "cell": "Number 4 of 5. One cell's values scatter about the glass's.", "atoms_in_the_cell": {"B": 4, "O": 66, "Si": 30}, "structure": {"method": "A learned potential's quench, last relaxed in r²SCAN+rVV10 by our DFT code.", "cubic_cell_side_angstrom": 11.601, "positions_angstrom": {"B": [[2.45, 3.46, 6.2], [11.41, 2.84, 8.33], [6.54, 5.04, 0.43], [3.51, 8.52, 5.33]], "O": [[2.74, 4.63, 5.56], [6.1, 5.37, 1.69], [8.52, 10.76, 2.07], [4.17, 9.25, 4.4], [3.27, 7.18, 5.14], [0.66, 0.17, 6.48], [7.04, 3.94, 3.69], [2.92, 0.76, 5.75], [6.71, 6.48, 8.23], [10.48, 6.18, 0.07], [7.27, 1.31, 7.31], [7.99, 1.51, 3.18], [9.97, 9.83, 10.65], [8.57, 7.94, 0.37], [1.97, 7.33, 8.07], [4.51, 7.78, 8.18], [6.44, 9.52, 3.25], [11.02, 10.65, 3.68], [1.41, 1.89, 11.38], [8.5, 10.28, 4.61], [0.98, 3.06, 9.03], [10.38, 1.09, 2.2], [10.6, 3.85, 7.87], [10.28, 10.69, 8.14], [10.56, 9.09, 5.69], [9.72, 6.69, 4.76], [2.76, 11.28, 11.07], [9.89, 0.2, 5.89], [5.57, 2.21, 2.44], [6.12, 1.91, 5.05], [5.61, 2.88, 8.98], [3.38, 1.26, 1.41], [2.9, 9.65, 9.03], [11.26, 6.85, 6.91], [1.29, 2.77, 5.86], [4.76, 5.32, 3.96], [10.92, 1.58, 8.16], [1.03, 4.45, 11.27], [8.21, 8.27, 9.44], [7.79, 5.45, 11.59], [8.27, 1.1, 0.52], [3.34, 3.37, 10.33], [10.18, 4.04, 10.35], [7.03, 0.92, 9.88], [9.09, 5.97, 2.21], [5.75, 0.31, 0.6], [1.06, 11.56, 1.59], [4.94, 5.72, 6.54], [0.21, 5.97, 9.39], [9.05, 5.77, 8.78], [2.65, 0.64, 8.54], [3.08, 9.15, 6.46], [0.66, 10.86, 9.72], [11.39, 8.48, 8.96], [4.92, 0.77, 7.3], [6.0, 10.98, 5.44], [7.45, 10.24, 11.11], [3.29, 2.89, 7.14], [8.73, 7.67, 6.98], [7.16, 6.48, 3.91], [4.75, 11.44, 3.09], [0.91, 1.12, 3.91], [5.72, 4.3, 11.21], [8.8, 8.34, 2.98], [8.17, 3.19, 8.87], [4.52, 5.32, 9.11]], "Si": [[0.39, 7.14, 8.32], [7.12, 0.22, 11.33], [3.41, 1.25, 7.24], [10.08, 7.58, 6.07], [9.41, 4.21, 8.93], [10.97, 9.96, 9.4], [6.24, 5.29, 3.3], [2.26, 11.02, 9.56], [6.13, 0.81, 6.23], [4.87, 0.88, 1.85], [5.15, 6.31, 8.02], [8.53, 9.08, 10.81], [6.69, 2.37, 3.61], [8.18, 7.07, 8.37], [3.92, 5.71, 5.29], [7.01, 2.07, 8.75], [8.7, 6.83, 3.52], [0.05, 0.28, 2.82], [10.05, 10.45, 4.98], [5.32, 10.33, 4.1], [8.97, 6.39, 0.64], [1.39, 1.18, 5.44], [1.73, 3.2, 10.48], [4.8, 3.95, 9.92], [3.08, 8.48, 7.94], [11.3, 5.18, 10.7], [8.02, 9.72, 3.19], [8.81, 0.76, 2.0], [2.13, 0.68, 0.58], [10.81, 0.3, 7.22]]}}, "density": {"method": "The volume that VASP's r²SCAN+rVV10 gave after the learned potential's quench.", "known_error": "It was 4% from the measured density (root mean square) in 45 oxide glasses and dense films.", "caution": "Some of these results are doubtful; see the notes after them.", "g_per_cm3": 2.07, "notes_on_the_results": {"caution": ["In this cell, 11% of the volume lies over 2.2 Å from any atom, where another cell of this glass has 3%. Such holes can put the density, the conductivity and the dielectric constants far under a dense film's."]}}, "thermal_conductivity": {"method": "Calculated by the harmonic theory of Allen and Feldman, in r²SCAN+rVV10 without spin, by our plane-wave PAW DFT code. That relaxed the cell's atoms again at its volume, to 0.003 eV/Å, and found its force constants by perturbation theory, at 500 eV and Γ. They were interpolated to 4×4×4 wavevectors, with the long-ranged forces of the Born charges. A mode's diffusivity sums its couplings to the others by the heat flux, and we gave that sum's delta function a Gaussian's standard deviation of 1.5 meV, which is four spacings of the lower half of the modes. The modes have Bose–Einstein statistics, and the structure is frozen at every temperature. Anharmonicity, the long free paths of sound waves, any electrons' heat and a film's interfaces are left out.", "known_error": "It usually reads low, and it failed its check on films. For about 55 bulk oxide glasses at room temperature, it gave a median 0.8 of the measured value, and 0.65 to 1.1 for eight in ten. About a quarter of those were measured as diffusivities, which we multiplied by our own heat capacities. For 19 oxide and nitride films the median was 0.8 too, but that range was 0.5 to 1.6, and it predicted the changes between one laboratory's films no better than assuming none. In–Zn and In–Ga–Zn oxides read 0.45 to 0.75, and no oxide of Hf or Zr could be checked. Other temperatures are nearly unchecked, and the cold values can be much lower still, as Si₃N₄'s was at 100 K.", "at_300_k_w_per_m_k": 0.91, "along_x_y_and_z_at_300_k_w_per_m_k": [0.923, 0.905, 0.902], "by_temperature_w_per_m_k": {"100 K": 0.452, "150 K": 0.63, "200 K": 0.753, "250 K": 0.843, "300 K": 0.91, "400 K": 1.0, "500 K": 1.06, "600 K": 1.1}}, "dielectric_response": {"method": "Perturbation theory in r²SCAN+rVV10 by our DFT code, on a shifted 2×2×2 mesh, with the ions' part from the harmonic modes at Γ. One soft mode can dominate that part in a cell.", "known_error": "These weren't themselves checked against measurements. In 356 oxide cells both constants were a median 2% above those of a method in VASP, whose static constant erred by about 25% against measured oxides. That one was 1.6 to 1.8 times too high for five of nine films with much La or Zr, and only 0.4 to 0.6 of the four highest measured constants, those of Nb₂O₅, SrTa₂O₆, LaLuO₃ and a bismuth borate.", "electronic_dielectric_constant": 2.07, "static_dielectric_constant": 3.61, "mean_born_charges_e": {"B": 2.26, "O": -1.6, "Si": 3.22}}, "notes_on_the_results": {"remarks": ["One melt gave no relaxation. The relaxation stalled."]}, "run_times": ["r²SCAN+rVV10 relaxation, perturbation theory with a field and Allen–Feldman sums in our DFT code (100 atoms): 829 s on 16 vCPUs (AMD EPYC)."]}